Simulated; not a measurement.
{"formula": "NaNp2F9", "space_group": "Pnma", "property": "magnetic ground state among collinear orders", "method": {"name": "r²SCAN+U (U = 1 eV on Np)", "program": "dft", "known_error": "Our tests don't give its error for the magnetic order of a compound of Np or Pu, and it can choose the wrong order, or give one to a crystal that really has none."}, "notes": ["The moments are spins alone, and a site's is that within a sphere whose radius is about 0.4 of its atom's shortest bond.", "The values with spin–orbit coupling rest on a further run, with no atom moved and the spins started along c. All the others leave it out. A small change in an actinide's spin doesn't show that the coupling matters little.", "The moments on neptunium are the spins alone, without the orbital moment, which opposes the spin and is usually as large or larger. The real moments on neptunium, and their order, may be quite different, or they may vanish.", "With spin–orbit coupling a gap in r²SCAN+U is usually too narrow, so it needn't be nearer the real one than the gap without."], "caution": "Some of these results are doubtful; see the notes after them.", "values": {"magnetic_order": "ferromagnetic", "kind_of_order_is_decided_in_this_method": false, "net_moment_μB_per_formula_unit": 6.0, "magnetisation_T": 0.42, "site_moments_μB": {"Np": 2.63}, "with_spin_orbit": {"sizes_of_spin_moments_μB": {"Np": 2.51}, "net_spin_moment_μB_per_formula_unit": 5.74}, "without_it_on_the_same_k_points": {"sizes_of_spin_moments_μB": {"Np": 2.63}, "net_spin_moment_μB_per_formula_unit": 6.0}, "list_of_orders": [{"order": "spins opposed in all of the Np–Np pairs at 3.88 Å, none at 4.48 Å and none at 4.50 Å", "energy_meV_per_magnetic_atom": -0.1}, {"order": "parallel spins", "energy_meV_per_magnetic_atom": 0}, {"order": "spins opposed in 1/3 of the Np–Np pairs at 3.88 Å, half at 4.48 Å and none at 4.50 Å", "energy_meV_per_magnetic_atom": 0.1}, {"order": "spins opposed in 2/3 of the Np–Np pairs at 3.88 Å, all at 4.48 Å and none at 4.50 Å", "energy_meV_per_magnetic_atom": 0.1}, {"order": "spins opposed in 2/3 of the Np–Np pairs at 3.88 Å, all at 4.48 Å and all at 4.50 Å", "energy_meV_per_magnetic_atom": 0.9}]}, "structure": {"cell": {"a": 8.684, "b": 11.171, "c": 6.87}, "sites": [["Na", "4c", 0.113, 0.25, 0.2131], ["Np", "8d", 0.1672, 0.0486, 0.6688], ["F", "4c", 0.1663, 0.25, 0.6593], ["F", "8d", 0.0044, 0.6048, 0.5783], ["F", "8d", 0.074, 0.5777, 0.2041], ["F", "8d", 0.1994, 0.1026, 0.9855], ["F", "8d", 0.2163, 0.6103, 0.8631]], "relaxed_in": "r²SCAN+U (U = 1 eV on Np)", "starting_structure": "a measured one from the Crystallography Open Database"}, "ground_state": {"method": "r²SCAN+U", "program": "dft", "energy_above_hull_meV_per_atom": 0}, "notes_on_the_results": {"notes": ["By their coarse meshes of k-points, the list's energies can be several meV off.", "The crystal's relaxation moved far from the starting structure.", "The magnetic order is undecided, since the lowest states are too close to rank with confidence. One of them has opposed spins and no net moment, and the values are for another. The pairs that F bridges at over 140° are Np–F–Np at 4.48 Å (157°) and 4.50 Å (177°).", "No state is clearly lower than this one, of those found from 36 collinear starts. The list's distances and energies, per Np, are from rougher runs with fewer k-points, on the structure relaxed from parallel spins. With the full k-points, and relaxed only where that promised a gain, the best other state lies 0.1 meV per Np lower. That is so slight that parallel spins are shown by convention. The gap depends on the order: in r²SCAN+U and on the same k-points, another state, with opposed spins and no net moment, has a gap that is 0.14 eV wider. In the rougher runs, an opposed order at +0.9 meV per Np has a gap in r²SCAN+U that is 0.25 eV wider than parallel spins'. The list leaves out further states, from +0.2 up.", "The electrons with a U may settle in several states, and this is the lowest that a search found in this cell.", "The ground state's band edges weren't searched for again with spin–orbit coupling, so its gap with that may be too wide."]}}